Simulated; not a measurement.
{"property": "XPS core-level shifts at a defect", "host": "zinc-blende InP", "formula": "InP", "space_group": "F-43m", "defect": "P on a site of In", "symbol": "P_In(+2)", "charge": 2, "series": ["Core-level shifts of the host's atoms around native defects in zinc-blende InP"], "method": "Every value is calculated by DFT, and not measured, in the plane-wave PAW program VASP 6.6.1. The cell has 216 sites, on a lattice from r²SCAN in our DFT code, with one mean-value k-point, a cutoff of 320 eV and the PAW files In and P_GW. The In that gets a hole has In_d instead, whose d shell is in the valence, both with the hole and without, but not in the relaxation or the table of atoms. The start is the lowest state of this charge in an earlier search of many sites, shapes and spins, in r²SCAN and HSE06. Its relaxation is in the meta-GGA r²SCAN, as a closed shell. That state's bonds, charges and core levels are used to choose at most three atoms, within 5.5 Å of the defect. On that structure, r²SCAN, the screened hybrid HSE06 and the GGA PBEsol give each one's binding energy as the difference of two total energies (ΔSCF), without and with a whole core hole. Its electron leaves the cell, the valence electrons relax, and the atoms and the other core electrons are held. The hole has no spin, and there is no spin–orbit coupling. Such an energy holds a constant of the PAW file, so only its shift is given, from a reference in the same supercell. Our own code aligns each cell with the perfect one by its far atoms' core levels, and takes out the potential of a charged defect's images, as Kumagai and Oba's point charges (Phys. Rev. B 89, 195205) in the crystal's calculated static permittivity. Bader charges are from critic2, with the smooth valence density summed in the whole density's basins, so they can differ from all-electron ones. The warm-ups start from neutral atoms' density, which in a charged cell draws a harmless warning from VASP's mixer (BRMIX).", "definitions": "A positive shift is to a higher binding energy. It's that between two peaks of one sample, with one Fermi level, in the limit of few defects. A defect that moves the Fermi level also moves all the peaks together, which isn't counted. A charged defect's own potential is counted, with no screening by free carriers or by a nearby defect of the other sign. The initial-state part is from the Kohn–Sham core level in the ground state, and the screening part is the rest, which is negative where the electrons screen the hole better than at the reference. The final state is the one that an SCF with a closed shell reached, and there are no satellites, widths or intensities. Few atoms lie beside a dilute defect, so a shift doesn't show that its peak could be seen. A small v is a vacancy.", "lab_check": "This method missed its lab check, whose mark was a mean miss of 25%. On 36 shifts of a host's atom with one or two known bonds changed, r²SCAN's mean miss was 0.63 eV, or 56% of the measured shifts' mean size (59% in HSE06 and 52% in PBEsol). Of the 34 that were measured at 0.3 eV or more, it gave 33 the right sign and 1 almost no shift, but it gave the smaller shift of Si–H in silicon the wrong sign. All are lines of O, C, Si, Ge or As, so no metal's line was checked, and none was measured at a lone defect in a bulk crystal. They are of the same bond at a surface, at an interface or in a film, where its strain, screening and charge differ. Our shift was too large in 13 of the 14 where our defect was charged (mostly O–H), and too small in 15 of the 22 where it was neutral. On 6 shifts between two forms of a guest, mostly in heavily doped or implanted samples, r²SCAN's mean miss was 2.55 eV (89%), with every sign right. Most of that miss is from two shifts in SiO₂ between forms of opposite charge, which it made about 2.5 times too large.", "known_error": "In our tests in r²SCAN, a cell about twice as large moved 35 shifts at 16 charged defects by a mean 0.02 eV (1.5% of their mean size) and at most 0.08, and 12 shifts at 6 neutral ones by a mean 0.04 eV (6%) and at most 0.15, at a deep defect in silicon. A cutoff of 600 eV with harder PAW files for the light elements moved 20 shifts by a mean 0.01 eV (0.7%). Like atoms' core levels in the perfect cells differ by up to 0.04 eV, and mostly by under 0.01, so a shift of under 0.1 eV means little. Searching 61 defects again, with three times the random moves, found a lower state at 7 of their 183 stable charges (4%).", "notes": ["With one k-point, atoms that should be alike beside a deep defect in silicon can differ in their places and shifts, and the most shifted of them is the one given. This host's narrow gap probably gives it the same error.", "In our tests on a few gas molecules, the frozen core of this PAW file for P made P 2p shifts about 8% larger than all-electron ΔSCF's in PySCF."], "lines": [{"line": "P 2p", "atom": "P1", "which": "part of the defect itself, on no site of P's own or sharing one", "neighbours_in_r²SCAN": "4 P at 2.25 Å", "Bader_charge_in_r²SCAN_e": 0.09, "against": "the line of P in the perfect crystal", "note": "With the hole the lowest empty level lies only 0.16 eV in PBEsol above the highest filled one, at this k-point. So some charge may have fallen towards that hole, or another final state may lie close by, and this shift is less sure.", "shift_eV": {"r²SCAN": 3.77, "HSE06": 3.83, "PBEsol": 3.38}, "agreement_between_methods": "The three methods agree on the sign. They span 0.45 eV, or 12% of their mean size.", "parts_in_r²SCAN_eV": {"initial_state": 3.63, "screening": 0.14}, "alignment_and_images_included_in_r²SCAN_eV": 0.33, "reference_sites_in_r²SCAN": [{"neighbours": "4 In at 2.56 Å", "Bader_charge_e": -0.82}]}, {"line": "In 3d", "atom": "In14", "which": "of the In at and around the defect, the one with the largest initial-state shift, which is on or near a site of its own, 4.1 Å from the nearest part of the defect", "neighbours_in_r²SCAN": "4 P at 2.54 to 2.68 Å", "Bader_charge_in_r²SCAN_e": 0.82, "against": "the line of In in the perfect crystal", "shift_eV": {"r²SCAN": 0.57, "HSE06": 0.59, "PBEsol": 0.53}, "agreement_between_methods": "The three methods agree on the sign. They span 0.06 eV, or 11% of their mean size.", "parts_in_r²SCAN_eV": {"initial_state": 0.58, "screening": -0.01}, "alignment_and_images_included_in_r²SCAN_eV": 0.32, "reference_sites_in_r²SCAN": [{"neighbours": "4 P at 2.56 Å", "Bader_charge_e": 0.82}]}], "structure_in_r²SCAN": {"shape": "One P lies on a 4-fold site of In, with 4 P at 2.25 Å.", "largest_force_eV_per_Å": 0.02, "triplet_above_the_closed_shell_at_this_structure_and_k_point_eV": 1.28, "nearest_and_most_shifted_atoms": {"columns": "atom, x, y and z (Å from the defect's middle), Bader charge (e), and initial-state shift (eV; In 3d and P 2p) from its own site in the perfect crystal, or for one of the defect's own atoms from its reference. The initial-state shifts of In are rough here, with the d shell frozen, which has moved them by up to 0.6 eV, or more than their size", "rows": ["P1 0.000 0.000 0.000 +0.09 +3.63", "P2 -1.297 1.297 -1.297 -0.54 +1.33", "P3 1.298 1.296 1.298 -0.54 +1.34", "P4 -1.297 -1.298 1.298 -0.54 +1.34", "P5 1.298 -1.298 -1.296 -0.54 +1.34", "In6 -0.063 2.926 2.926 +0.82 +0.64", "In7 2.926 2.926 -0.063 +0.82 +0.64", "In8 -0.062 -2.926 -2.926 +0.82 +0.64", "In9 2.926 0.063 -2.927 +0.82 +0.64", "In10 -2.927 2.926 0.060 +0.82 +0.63", "In11 -2.927 0.062 2.926 +0.82 +0.64", "In12 -2.927 -0.061 -2.927 +0.82 +0.63", "In13 2.927 -0.063 2.927 +0.82 +0.63", "In14 -2.927 -2.927 -0.063 +0.82 +0.64", "In15 0.061 2.927 -2.927 +0.82 +0.63", "In16 0.062 -2.927 2.927 +0.82 +0.63"]}, "primitive_cell_Å": ["2.9534 -2.9534 0.0000", "-2.9534 0.0000 -2.9533", "2.9534 2.9534 0.0000"], "supercell_matrix": [[-3, -6, -3], [-3, 0, 3], [-3, 0, -3]], "nearest_image_Å": 17.7}, "run_times": ["r²SCAN relaxation in VASP, with core levels and a triplet's single point (216 atoms): 1,437 s on 16 vCPUs (AMD EPYC).", "r²SCAN relaxation of the perfect cell in VASP, with core levels (216 atoms): 286 s on 16 vCPUs (Intel Xeon).", "r²SCAN single point in VASP, and its Bader charges in critic2, 2 runs (216 atoms): 436 to 446 s each on 16 vCPUs (AMD EPYC).", "r²SCAN single points without a core hole and with each, in VASP, from a semilocal warm-up, 4 runs (216 atoms): 763 to 2,351 s each on 16 vCPUs (AMD EPYC).", "HSE06 single point without a core hole, in VASP, from a semilocal warm-up, 4 runs (216 atoms): 2,159 to 2,700 s each on 16 vCPUs (AMD EPYC, Intel Xeon).", "HSE06 single point with a core hole, in VASP, from a semilocal warm-up, 4 runs (216 atoms): 1,345 to 2,738 s each on 16 vCPUs (AMD EPYC, Intel Xeon).", "PBEsol single points without a core hole and with each, in VASP, from a semilocal warm-up, 4 runs (216 atoms): 291 to 674 s each on 16 vCPUs (AMD EPYC).", "PBEsol single point without a core hole, in VASP, from a semilocal warm-up (216 atoms): 126 s on 16 vCPUs (Intel Xeon)."]}